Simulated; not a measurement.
{"material": "amorphous Ge₂In₂O₇ on GaN", "family": "amorphous insulators on GaN and silicon carbide", "design": {"channel": "GaN", "host": "In", "guest": "Ge", "share": 0.5, "nitrogen": 0}, "what": "one cell of amorphous Ge₂In₂O₇", "formula": "In20Ge20O70", "method": "Quenched from the melt with the learned potential PET-MAD, which also gave the vibrations, and relaxed with its cell in r²SCAN (our DFT code). The gap with vibrations is from one snapshot, so its difference from the gap at rest is noisy. A gap is at Γ. It passes over one filled level for every 20 anions, and up to as many empty ones that are spread over fewer than ten atoms. The optical permittivity is from r²SCAN in VASP.", "check_against_measurements": {"summary": "Barriers for holes were compared with 18 photoemission values from three groups, mostly of simple oxides on GaN. A change of insulator within one group's values was 0.63 eV off, against 1.03 eV for predicting no change, but among the metal oxides alone it was hardly better than predicting no change. Barriers for electrons failed the same check (1.6 eV off, no better than no change), and oxynitrides, the interface's own dipole and the other properties are unchecked.", "properties": {"barrier for holes": {"bar": "missed, with an error in a change of 0.63 eV, where 0.5 was allowed and predicting no change gives 1.03", "least_change_taken_as_resolved": "0.65 eV"}}, "failed": {"barrier for electrons": "an error in a change of 1.63 eV, against a bar of 0.50 and 1.60 for predicting no change"}}, "known_limit": "Against 12 measured cases on GaN and SiC, ten of this method's conduction edges were within about 0.8 eV, as often high as low. MgO's was about 3 eV too low, and that of an oxide of Al and Ti 1.5 eV too high. So a change in the barrier for electrons between insulators was no better than predicting none.", "caveats": ["By our own rule, a cell is partly crystallised if its cations' strongest Bragg peak is over half a perfect crystal's. Glassy ones have 0.15 to 0.4 of it, and some lie between.", "The hybrid's gaps of these glasses can miss those of real films by about 2 eV either way. Silica's is 9.9 eV against a measured 8.9 (Afanas'ev and Stesmans, 2000), and MgO's barriers on GaN are 2.3 eV for holes and 0.1 for electrons, against a measured 1.2 and 2.8 (Supardan and colleagues, 2019)."], "quench_ps": 14.7, "partly_crystallised": false, "density_g_cm3": 5.48, "optical_permittivity_zz": 3.625, "gap_ev": {"r2scan": 1.925, "hse06": 3.048, "dielectric_dependent_pbe0": 4.044, "dielectric_dependent_pbe0_with_vibrations": 3.817}, "cations": {"Ge": {"anions_around": 4.35, "median_bond_angstrom": 1.775}, "In": {"anions_around": 5.55, "median_bond_angstrom": 2.167}}, "largest_force_left_ev_angstrom": 0.03, "structure_from_learned_potential": {"lattice_angstrom": [[11.449, 0.0, 0.0], [0.0, 11.449, 0.0], [0.0, 0.0, 11.449]], "sites_fractional": [["Ge", 0.7146, 0.0225, 0.9764], ["O", 0.5746, 0.5554, 0.7244], ["O", 0.4618, 0.0548, 0.4362], ["In", 0.8194, 0.5276, 0.1073], ["O", 0.7738, 0.9034, 0.8758], ["In", 0.7455, 0.2346, 0.1865], ["O", 0.825, 0.4984, 0.6239], ["O", 0.7287, 0.6582, 0.1977], ["In", 0.6373, 0.7189, 0.792], ["O", 0.8647, 0.6382, 0.4203], ["O", 0.0233, 0.8384, 0.8537], ["O", 0.3813, 0.543, 0.907], ["O", 0.7679, 0.2747, 0.7021], ["In", 0.1224, 0.1571, 0.0867], ["O", 0.6308, 0.0987, 0.5936], ["Ge", 0.3968, 0.3175, 0.6316], ["O", 0.8099, 0.4018, 0.2381], ["In", 0.9438, 0.2287, 0.645], ["O", 0.2505, 0.475, 0.1366], ["O", 0.4084, 0.6514, 0.5432], ["In", 0.3099, 0.1496, 0.4318], ["O", 0.1423, 0.2429, 0.4349], ["O", 0.3094, 0.1928, 0.6227], ["In", 0.1532, 0.9196, 0.9782], ["O", 0.0425, 0.5127, 0.8544], ["Ge", 0.3883, 0.4904, 0.2134], ["O", 0.8259, 0.6674, 0.8335], ["Ge", 0.884, 0.8003, 0.8971], ["O", 0.6335, 0.6607, 0.4229], ["In", 0.8985, 0.9641, 0.2359], ["O", 0.1558, 0.7621, 0.0753], ["O", 0.1755, 0.619, 0.5149], ["In", 0.0403, 0.6976, 0.4153], ["Ge", 0.5151, 0.0037, 0.5641], ["In", 0.1734, 0.4204, 0.4764], ["O", 0.5221, 0.3016, 0.719], ["Ge", 0.2967, 0.6506, 0.4208], ["Ge", 0.9884, 0.3801, 0.9119], ["O", 0.4538, 0.3168, 0.487], ["O", 0.3469, 0.2611, 0.2946], ["O", 0.2086, 0.6364, 0.7431], ["O", 0.4507, 0.3808, 0.106], ["Ge", 0.4221, 0.2351, 0.167], ["O", 0.4071, 0.7515, 0.36], ["O", 0.4117, 0.6348, 0.1421], ["In", 0.391, 0.5884, 0.7204], ["Ge", 0.1007, 0.997, 0.5135], ["O", 0.6773, 0.3966, 0.4677], ["O", 0.2388, 0.9853, 0.4597], ["O", 0.9155, 0.2784, 0.4697], ["Ge", 0.728, 0.1235, 0.7077], ["Ge", 0.3888, 0.888, 0.8185], ["O", 0.1984, 0.7218, 0.317], ["Ge", 0.5559, 0.3607, 0.3798], ["O", 0.7708, 0.9458, 0.1042], ["O", 0.048, 0.2542, 0.2263], ["Ge", 0.5153, 0.7402, 0.4705], ["O", 0.0963, 0.345, 0.0181], ["O", 0.7505, 0.8615, 0.3165], ["O", 0.8966, 0.7499, 0.0412], ["O", 0.2381, 0.8974, 0.7905], ["In", 0.6627, 0.4134, 0.6549], ["In", 0.4705, 0.1533, 0.8215], ["O", 0.742, 0.7464, 0.6414], ["O", 0.5816, 0.938, 0.989], ["O", 0.3709, 0.7964, 0.962], ["O", 0.073, 0.4144, 0.6278], ["O", 0.5616, 0.859, 0.548], ["In", 0.6496, 0.8119, 0.1242], ["Ge", 0.4385, 0.66, 0.9899], ["O", 0.3911, 0.016, 0.9151], ["O", 0.5923, 0.6852, 0.9753], ["O", 0.7554, 0.1632, 0.0234], ["O", 0.3242, 0.2735, 0.8351], ["O", 0.6463, 0.0957, 0.8373], ["In", 0.3104, 0.8046, 0.1999], ["O", 0.9961, 0.5722, 0.1384], ["Ge", 0.0209, 0.7237, 0.1315], ["Ge", 0.0937, 0.537, 0.7128], ["O", 0.0176, 0.2706, 0.8075], ["Ge", 0.7541, 0.7147, 0.3451], ["O", 0.0354, 0.4851, 0.3677], ["Ge", 0.8426, 0.6406, 0.6726], ["O", 0.5152, 0.4869, 0.3033], ["O", 0.4439, 0.0003, 0.7059], ["O", 0.8642, 0.0673, 0.6884], ["O", 0.1344, 0.0865, 0.9185], ["In", 0.1835, 0.1685, 0.77], ["O", 0.0402, 0.997, 0.1186], ["O", 0.4631, 0.7665, 0.7579], ["In", 0.1198, 0.7949, 0.7037], ["O", 0.0562, 0.8506, 0.544], ["O", 0.3129, 0.4435, 0.6334], ["O", 0.2909, 0.9661, 0.1135], ["O", 0.2937, 0.2183, 0.0735], ["In", 0.2966, 0.3815, 0.9816], ["O", 0.0846, 0.0947, 0.6329], ["O", 0.4841, 0.8715, 0.1737], ["Ge", 0.4441, 0.9814, 0.0662], ["O", 0.0081, 0.0431, 0.3992], ["O", 0.9772, 0.7897, 0.2631], ["Ge", 0.9955, 0.1964, 0.3624], ["O", 0.2999, 0.5078, 0.3546], ["O", 0.8612, 0.1389, 0.284], ["O", 0.5033, 0.1205, 0.1049], ["In", 0.0899, 0.4288, 0.2], ["O", 0.8527, 0.4105, 0.9744], ["O", 0.9964, 0.6538, 0.6579], ["In", 0.8529, 0.4463, 0.4195], ["O", 0.5819, 0.256, 0.2693]]}, "structure_after_r2scan": {"lattice_angstrom": [[11.569, -0.174, 0.265], [-0.174, 11.246, -0.468], [0.265, -0.468, 11.369]], "sites_fractional": [["Ge", 0.7158, 0.0158, 0.9733], ["O", 0.5691, 0.5697, 0.7365], ["O", 0.4435, 0.0276, 0.4233], ["In", 0.8128, 0.5103, 0.1158], ["O", 0.804, 0.9174, 0.8764], ["In", 0.7448, 0.2225, 0.1943], ["O", 0.8162, 0.5057, 0.6222], ["O", 0.7268, 0.6494, 0.2023], ["In", 0.6298, 0.7446, 0.8155], ["O", 0.8674, 0.6428, 0.4174], ["O", 0.0405, 0.832, 0.8524], ["O", 0.3749, 0.5441, 0.9168], ["O", 0.769, 0.2879, 0.7076], ["In", 0.0943, 0.1615, 0.069], ["O", 0.6394, 0.1192, 0.5661], ["Ge", 0.3875, 0.3052, 0.6595], ["O", 0.8121, 0.3965, 0.2485], ["In", 0.9486, 0.2367, 0.6406], ["O", 0.2579, 0.4693, 0.1467], ["O", 0.4087, 0.6539, 0.5506], ["In", 0.3097, 0.1613, 0.4314], ["O", 0.143, 0.2487, 0.4301], ["O", 0.2966, 0.1821, 0.6192], ["In", 0.1682, 0.9116, 0.0029], ["O", 0.0273, 0.5166, 0.8677], ["Ge", 0.3982, 0.4746, 0.219], ["O", 0.8233, 0.6739, 0.843], ["Ge", 0.8996, 0.8062, 0.9033], ["O", 0.6395, 0.6533, 0.4341], ["In", 0.8924, 0.9571, 0.2335], ["O", 0.1502, 0.743, 0.0567], ["O", 0.1804, 0.6425, 0.5218], ["In", 0.0496, 0.6958, 0.4012], ["Ge", 0.5271, 0.0169, 0.5423], ["In", 0.1737, 0.431, 0.4808], ["O", 0.5206, 0.298, 0.7291], ["Ge", 0.3046, 0.6623, 0.4227], ["Ge", 0.9844, 0.3749, 0.9123], ["O", 0.4435, 0.2972, 0.4978], ["O", 0.3587, 0.2432, 0.282], ["O", 0.2031, 0.6423, 0.7532], ["O", 0.4475, 0.3606, 0.0956], ["Ge", 0.3961, 0.2141, 0.1363], ["O", 0.4284, 0.7595, 0.3745], ["O", 0.4424, 0.6135, 0.1617], ["In", 0.3871, 0.5943, 0.731], ["Ge", 0.0908, 0.9938, 0.4919], ["O", 0.6658, 0.3942, 0.4793], ["O", 0.2231, 0.9925, 0.4103], ["O", 0.9183, 0.2889, 0.4699], ["Ge", 0.7247, 0.1341, 0.6939], ["Ge", 0.3868, 0.9116, 0.7595], ["O", 0.221, 0.7407, 0.3246], ["Ge", 0.552, 0.3386, 0.3897], ["O", 0.7514, 0.9539, 0.1116], ["O", 0.0513, 0.262, 0.2263], ["Ge", 0.5247, 0.7371, 0.4876], ["O", 0.0898, 0.3494, 0.0159], ["O", 0.7475, 0.8576, 0.3192], ["O", 0.8961, 0.7664, 0.05], ["O", 0.2503, 0.9199, 0.7035], ["In", 0.6547, 0.4176, 0.6673], ["In", 0.4814, 0.1584, 0.8573], ["O", 0.7386, 0.7572, 0.6598], ["O", 0.5863, 0.9189, 0.9569], ["O", 0.3791, 0.79, 0.9927], ["O", 0.0694, 0.4181, 0.6332], ["O", 0.575, 0.8717, 0.5508], ["In", 0.6498, 0.8044, 0.1411], ["Ge", 0.4392, 0.6537, 0.0167], ["O", 0.3763, 0.9922, 0.8989], ["O", 0.5922, 0.6825, 0.9886], ["O", 0.7536, 0.1624, 0.0197], ["O", 0.3255, 0.2616, 0.8298], ["O", 0.6489, 0.0925, 0.8246], ["In", 0.3383, 0.8917, 0.2873], ["O", 0.9862, 0.5694, 0.1403], ["Ge", 0.0181, 0.7214, 0.124], ["Ge", 0.0832, 0.5447, 0.7289], ["O", 0.0218, 0.2589, 0.8067], ["Ge", 0.7568, 0.7105, 0.3508], ["O", 0.0423, 0.4982, 0.3748], ["Ge", 0.8364, 0.6507, 0.6823], ["O", 0.5173, 0.4579, 0.3089], ["O", 0.4577, 0.0306, 0.6896], ["O", 0.8568, 0.0745, 0.6595], ["O", 0.1346, 0.0601, 0.9117], ["In", 0.1843, 0.1329, 0.7615], ["O", 0.0351, 0.9951, 0.1169], ["O", 0.4575, 0.7788, 0.7569], ["In", 0.1234, 0.7915, 0.682], ["O", 0.0502, 0.8502, 0.5298], ["O", 0.3128, 0.4367, 0.6526], ["O", 0.303, 0.9753, 0.1276], ["O", 0.2694, 0.215, 0.0578], ["In", 0.2921, 0.3834, 0.9784], ["O", 0.0815, 0.0939, 0.6166], ["O", 0.4966, 0.8937, 0.1777], ["Ge", 0.441, 0.9413, 0.0405], ["O", 0.9977, 0.0452, 0.3919], ["O", 0.9859, 0.7941, 0.2643], ["Ge", 0.9961, 0.2002, 0.3578], ["O", 0.3058, 0.51, 0.3629], ["O", 0.8673, 0.1388, 0.2767], ["O", 0.4894, 0.116, 0.0503], ["In", 0.0896, 0.4393, 0.2005], ["O", 0.8459, 0.3929, 0.975], ["O", 0.9916, 0.6539, 0.6659], ["In", 0.8425, 0.4495, 0.4302], ["O", 0.5931, 0.221, 0.2898]]}, "run_times": ["r²SCAN and HSE06 on the channel's crystal in our DFT code (4 atoms): 11 s on 16 vCPUs (Intel Xeon).", "melt, quench and vibrations of the glass with PET-MAD, 6 runs (110 atoms): 1,617 to 2,341 s each on 4 vCPUs (AMD EPYC).", "r²SCAN relaxation of the glass in our DFT code, 6 runs (110 atoms): 145 to 661 s each on 16 vCPUs (AMD EPYC).", "levels of the glass in our DFT code, once with HSE06 and twice with dielectric-dependent PBE0, 6 runs (110 atoms): 272 to 592 s each on 16 vCPUs (AMD EPYC, Intel Xeon).", "melt and quench of the insulator on the channel with PET-MAD, 10 runs (298 atoms): 800 to 2,537 s each on 16 vCPUs (AMD EPYC, Intel Xeon).", "r²SCAN relaxation of the stack in our DFT code, 10 runs (388 atoms): 312 to 782 s each on 16 vCPUs (AMD EPYC, Intel Xeon)."]}